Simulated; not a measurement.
{"material": "amorphous SiO₂/largely crystalline HfO₂ with an oxide layer of Pm, at 3.6×10¹⁴ cations/cm²", "family": "thinner and thicker dipole layers between amorphous silica and largely crystalline hafnia", "design": {"dopant": "Pm", "codopant": null, "share": 50, "cations": 4}, "added_cations_1e14_per_cm2": {"Pm": 3.63}, "method": "Learned potentials made this structure. NEP89 quenched the two films, and PET-MAD relaxed them, and then, with every mass set to 25 u, melted the middle of the stack at 5000 K, held it at 3200 K for 4.5 ps, cooled it to 1400 K in 9 ps and then to 100 K, and relaxed it. r²SCAN in our DFT code at 500 eV (PAW, Γ point, dipole correction) then relaxed it for up to 12 steps, towards 0.12 eV/Å. Atoms tagged 0 stayed where the potentials put them, and those tagged 2 moved as one body. The undoped stacks' and crystalline oxides' values were calculated beforehand in our DFT code, with the same PAW files. A threshold shift is the vacuum step of a blank, which is the same stack with a layer of HfO₂, less this stack's. The learned potential is poor for open 4f shells, so it melted La in place of Pm, and only the DFT relaxation tells the two apart. There Pm is trivalent, with its 4f electrons held in the core, so their levels are left out of the gap. The blank's layer has as many cations as this one. What HSE06 adds to the blank is taken from a blank with eight. No cell was tested for whether bonds still join the silica to the hafnia.", "check_against_measurements": "At this dose the method failed its check. With La, Al and Y, mean shifts from the blank were 0.165 V off, where predicting no shift gives 0.166, though the three came out in the measured order. From the stack with no layer, which wasn't the check's zero, they were 0.05 V off. The measured values were interpolated or scaled from other doses, and the other elements and quantities are unchecked at this one. No measured shift was compared for Pm.", "limits": "There is no silicon channel, gate metal or fixed charge, and the layer was put at the interface by hand. The potentials have no explicit long-range electrostatics. PET-MAD's energies favour large dipoles more than r²SCAN's do, so it probably exaggerates differences between layers. The slab's free faces can set its gap. The melt's height is fixed by an assumed volume for each oxide, which the added thickness mostly repeats.", "note": "This is one small glass. Its step scatters from glass to glass by 0.6 to 1.2 V, depending on the layer, so only the mean of many is a prediction. A state's shares are as our DFT code divides it among the atoms, and another division would give other shares.", "caution": "Some of these results are doubtful; see the notes after them.", "zero_of_the_shifts": "The blank only adds HfO₂ to HfO₂, which should shift nothing, yet its vacuum step lies 0.21 ± 0.05 V from that of the stack with no layer, for an unknown cause. So the zero of these shifts is unsure by about that much, and those from the blank were mostly more negative than the measured ones.", "threshold_shift_of_all_cells_V": {"mean": -0.421, "standard_error": 0.082, "cells": 128, "mean_from_the_stack_with_no_layer": -0.207}, "r2SCAN": {"vacuum_step_hafnia_less_silica_eV": -0.441, "slab_gap_eV": 4.098, "highest_filled_state_shares": {"O": 0.95, "Si": 0.0, "Hf": 0.05, "Pm": 0.0}, "lowest_empty_state_shares": {"O": 0.59, "Si": 0.13, "Hf": 0.2, "Pm": 0.07}, "threshold_shift_V": -2.034, "largest_force_left_eV_per_angstrom": 0.071, "dopants": {"Pm": {"effective_coordination_number": 4.43, "oxygen_bond_angstrom": 2.305, "share_of_its_oxygens_on_Si": 0.65, "share_of_its_oxygens_on_Hf": 0.47}}, "Si_O_Si_bridges": 43, "oxygens_on_one_Si": 10, "O_O_bonds": 0}, "structure_from_the_learned_potentials": {"cell_angstrom": [10.5, 10.5, 28.0], "elements": "O O O O O O Si Si Si O O O Si O Si Si Si Si O O O O O Si O O O Si O O Si O O O Si O O O Si O O Si O O O O O Si Si O Si O O O O O Si O O Si O Si O Si Si Si O O Si O O O O Hf Hf O Hf Hf O O Hf O O O Hf O O O O O O O Hf O Hf O O O O O Hf Hf O O O Hf Hf Hf O Hf O Hf O O O Hf O Hf O O O O O Hf O O O O O Hf O O Hf O Hf O O O Hf O O Hf Hf O O O Pm Pm O O O Pm O Pm", "tags": "1100110000001101000110000111010110110110110000010000101110000101010101111222211212222121212221212122212221121111211212122121111222121111111122121111111111", "positions_angstrom": [[0.634, 5.674, 12.152], [2.925, 4.449, 9.955], [2.245, 6.961, 5.974], [9.739, 0.756, 5.188], [2.502, 9.955, 11.503], [7.179, 9.883, 9.967], [4.377, 3.445, 6.756], [8.325, 4.834, 6.536], [2.793, 5.748, 6.903], [3.972, 4.904, 6.123], [1.731, 2.239, 8.826], [9.006, 8.667, 5.515], [4.121, 9.711, 11.538], [4.872, 8.349, 11.184], [6.05, 4.673, 8.764], [8.866, 0.808, 12.355], [5.438, 9.182, 6.592], [8.047, 7.608, 6.312], [8.058, 1.578, 6.958], [9.07, 1.815, 13.603], [2.76, 6.766, 10.929], [2.16, 9.079, 7.725], [0.265, 2.458, 6.764], [9.608, 6.411, 8.547], [4.755, 3.789, 8.316], [7.113, 3.92, 9.752], [3.565, 4.209, 13.239], [0.911, 9.694, 11.343], [3.973, 8.956, 5.917], [8.766, 4.333, 11.777], [6.451, 1.424, 6.836], [8.272, 1.79, 11.142], [5.154, 0.222, 15.417], [10.213, 9.863, 7.395], [10.075, 5.004, 11.128], [0.372, 3.92, 10.247], [1.187, 9.284, 5.317], [5.278, 5.851, 9.696], [3.848, 0.23, 14.441], [9.506, 5.06, 7.649], [9.407, 6.163, 10.128], [2.688, 2.883, 13.074], [5.422, 9.258, 8.235], [1.712, 4.614, 7.374], [3.032, 2.526, 6.642], [6.487, 8.022, 6.186], [5.645, 2.652, 6.124], [3.555, 5.93, 9.75], [9.346, 2.083, 6.098], [3.34, 6.514, 8.215], [2.411, 8.58, 6.189], [6.914, 4.845, 7.383], [7.95, 10.049, 12.79], [8.411, 7.38, 7.921], [0.524, 9.56, 9.792], [10.398, 0.276, 11.962], [1.857, 3.24, 10.157], [0.404, 7.352, 8.318], [8.251, 6.157, 5.599], [1.647, 2.975, 7.397], [6.047, 0.08, 6.032], [1.689, 6.939, 12.187], [5.942, 1.275, 8.369], [7.576, 3.26, 11.204], [10.173, 9.781, 5.774], [5.843, 10.459, 9.32], [8.738, 3.546, 5.614], [4.718, 0.305, 10.47], [0.667, 8.96, 8.339], [4.449, 9.854, 13.179], [0.695, 8.221, 12.008], [3.438, 1.644, 13.802], [7.566, 6.728, 15.886], [2.074, 4.462, 21.28], [9.071, 4.456, 21.286], [0.322, 0.321, 20.988], [0.327, 7.046, 22.381], [5.866, 5.836, 16.886], [7.502, 9.835, 16.467], [7.325, 5.571, 21.001], [9.166, 0.142, 17.301], [7.325, 0.322, 20.995], [5.576, 5.902, 22.812], [0.306, 3.042, 20.797], [3.823, 1.793, 22.381], [5.563, 9.69, 19.085], [2.072, 0.653, 22.798], [0.255, 1.155, 18.437], [5.571, 3.09, 22.766], [1.945, 9.357, 19.041], [2.082, 8.346, 22.744], [3.841, 8.295, 20.793], [0.318, 1.794, 22.38], [6.411, 3.437, 12.254], [3.832, 7.048, 22.381], [0.013, 3.888, 16.754], [9.078, 8.343, 22.758], [4.163, 4.573, 17.008], [2.078, 5.906, 22.804], [2.066, 3.092, 22.747], [5.577, 9.707, 21.277], [0.163, 8.184, 18.72], [9.074, 0.648, 22.806], [3.827, 0.322, 20.986], [5.582, 8.344, 22.756], [7.231, 3.225, 18.675], [5.854, 0.291, 17.412], [5.577, 4.457, 21.289], [8.922, 4.406, 14.77], [3.85, 3.399, 18.559], [2.048, 4.254, 19.174], [9.234, 5.663, 16.407], [5.569, 0.647, 22.804], [5.37, 2.087, 18.121], [0.359, 9.214, 16.868], [7.321, 1.794, 22.388], [2.476, 10.12, 15.187], [9.073, 9.707, 21.279], [3.767, 10.249, 17.501], [9.08, 5.9, 22.81], [3.831, 3.043, 20.8], [0.235, 6.677, 15.46], [3.829, 5.57, 20.996], [1.523, 8.149, 15.439], [7.409, 4.495, 17.148], [5.602, 4.403, 19.19], [9.908, 6.532, 18.123], [9.065, 3.091, 22.764], [7.319, 3.04, 20.803], [2.075, 9.711, 21.273], [9.208, 9.456, 19.0], [0.324, 5.568, 20.995], [3.906, 8.559, 18.602], [2.437, 2.237, 17.558], [1.834, 0.38, 17.264], [9.109, 3.876, 19.162], [10.412, 1.094, 15.968], [7.78, 1.444, 17.9], [0.436, 3.147, 18.593], [2.651, 7.603, 16.871], [0.321, 8.293, 20.795], [7.33, 7.047, 22.388], [10.145, 2.806, 14.904], [7.331, 8.292, 20.798], [2.325, 7.152, 13.683], [5.203, 7.253, 17.998], [6.816, 8.857, 14.341], [6.894, 5.086, 13.72], [7.177, 7.152, 12.828], [1.376, 3.204, 14.033], [5.096, 6.017, 15.068], [2.891, 5.166, 15.161], [2.227, 2.501, 11.547], [6.991, 7.805, 10.668]]}, "structure_after_r2SCAN": {"cell_angstrom": [10.5, 10.5, 28.0], "elements": "O O O O O O Si Si Si O O O Si O Si Si Si Si O O O O O Si O O O Si O O Si O O O Si O O O Si O O Si O O O O O Si Si O Si O O O O O Si O O Si O Si O Si Si Si O O Si O O O O Hf Hf O Hf Hf O O Hf O O O Hf O O O O O O O Hf O Hf O O O O O Hf Hf O O O Hf Hf Hf O Hf O Hf O O O Hf O Hf O O O O O Hf O O O O O Hf O O Hf O Hf O O O Hf O O Hf Hf O O O Pm Pm O O O Pm O Pm", "tags": "1100110000001101000110000111010110110110110000010000101110000101010101111222211212222121212221212122212221121111211212122121111222121111111122121111111111", "positions_angstrom": [[0.613, 5.713, 12.127], [2.945, 4.461, 9.928], [2.245, 6.961, 5.974], [9.739, 0.756, 5.188], [2.491, 9.965, 11.459], [7.153, 9.85, 9.994], [4.377, 3.445, 6.756], [8.325, 4.834, 6.536], [2.793, 5.748, 6.903], [3.972, 4.904, 6.123], [1.731, 2.239, 8.826], [9.006, 8.667, 5.515], [4.101, 9.686, 11.414], [4.757, 8.315, 10.939], [6.05, 4.673, 8.764], [8.9, 0.896, 12.336], [5.438, 9.182, 6.592], [8.047, 7.608, 6.312], [8.058, 1.578, 6.958], [9.167, 2.002, 13.476], [2.672, 6.794, 10.83], [2.16, 9.079, 7.725], [0.265, 2.458, 6.764], [9.608, 6.411, 8.547], [4.755, 3.789, 8.316], [7.101, 3.926, 9.75], [3.715, 4.305, 12.984], [0.899, 9.73, 11.324], [3.973, 8.956, 5.917], [8.774, 4.346, 11.727], [6.451, 1.424, 6.836], [8.242, 1.8, 11.094], [5.322, 0.233, 15.156], [10.213, 9.863, 7.395], [10.074, 5.026, 11.098], [0.391, 3.967, 10.204], [1.187, 9.284, 5.317], [5.284, 5.866, 9.67], [3.988, 0.272, 14.229], [9.506, 5.06, 7.649], [9.386, 6.186, 10.117], [2.865, 2.962, 12.945], [5.422, 9.258, 8.235], [1.712, 4.614, 7.374], [3.032, 2.526, 6.642], [6.487, 8.022, 6.186], [5.645, 2.652, 6.124], [3.55, 5.948, 9.739], [9.346, 2.083, 6.098], [3.34, 6.514, 8.215], [2.411, 8.58, 6.189], [6.914, 4.845, 7.383], [8.024, 10.169, 12.875], [8.411, 7.38, 7.921], [0.505, 9.567, 9.78], [10.418, 0.339, 11.924], [1.87, 3.264, 10.13], [0.404, 7.352, 8.318], [8.251, 6.157, 5.599], [1.647, 2.975, 7.397], [6.047, 0.08, 6.032], [1.661, 6.977, 12.11], [5.942, 1.275, 8.369], [7.568, 3.273, 11.21], [10.173, 9.781, 5.774], [5.85, 10.459, 9.315], [8.738, 3.546, 5.614], [4.699, 0.332, 10.417], [0.667, 8.96, 8.339], [4.527, 9.795, 13.017], [0.669, 8.267, 12.01], [3.655, 1.713, 13.605], [7.645, 6.871, 15.6], [2.192, 4.63, 20.957], [9.189, 4.624, 20.963], [0.44, 0.489, 20.666], [0.445, 7.214, 22.059], [5.946, 5.943, 16.652], [7.639, 9.931, 16.201], [7.443, 5.739, 20.678], [9.284, 0.286, 16.996], [7.443, 0.49, 20.672], [5.694, 6.07, 22.49], [0.424, 3.21, 20.474], [3.941, 1.961, 22.058], [5.682, 9.854, 18.792], [2.19, 0.821, 22.476], [0.345, 1.317, 18.155], [5.689, 3.258, 22.443], [2.052, 9.531, 18.73], [2.2, 8.514, 22.422], [3.959, 8.463, 20.47], [0.436, 1.962, 22.058], [6.451, 3.502, 12.293], [3.95, 7.216, 22.058], [0.103, 4.059, 16.508], [9.196, 8.511, 22.436], [4.213, 4.74, 16.718], [2.196, 6.074, 22.482], [2.184, 3.26, 22.424], [5.695, 9.875, 20.954], [0.263, 8.344, 18.423], [9.192, 0.816, 22.483], [3.944, 0.49, 20.664], [5.7, 8.512, 22.433], [7.348, 3.368, 18.356], [6.001, 0.436, 17.134], [5.695, 4.625, 20.966], [9.094, 4.609, 14.495], [3.958, 3.546, 18.258], [2.17, 4.429, 18.87], [9.33, 5.823, 16.152], [5.686, 0.815, 22.481], [5.484, 2.244, 17.825], [0.453, 9.369, 16.583], [7.439, 1.962, 22.065], [2.59, 10.222, 14.939], [9.191, 9.875, 20.956], [3.886, 10.428, 17.215], [9.198, 6.068, 22.487], [3.949, 3.211, 20.477], [0.309, 6.83, 15.204], [3.947, 5.738, 20.673], [1.606, 8.279, 15.203], [7.512, 4.603, 16.8], [5.729, 4.602, 18.833], [9.978, 6.698, 17.869], [9.182, 3.259, 22.441], [7.437, 3.208, 20.48], [2.193, 9.88, 20.95], [9.322, 9.628, 18.699], [0.441, 5.736, 20.672], [4.012, 8.737, 18.288], [2.534, 2.392, 17.305], [1.928, 0.545, 16.993], [9.214, 4.04, 18.845], [10.594, 1.251, 15.706], [7.884, 1.595, 17.554], [0.56, 3.298, 18.317], [2.723, 7.726, 16.632], [0.439, 8.461, 20.473], [7.447, 7.216, 22.065], [10.313, 2.996, 14.707], [7.449, 8.46, 20.475], [2.439, 7.199, 13.523], [5.325, 7.497, 17.585], [6.872, 8.884, 14.222], [7.07, 5.238, 13.576], [7.183, 7.233, 12.587], [1.62, 3.338, 13.973], [5.246, 6.095, 14.794], [3.087, 5.323, 14.844], [2.252, 2.511, 11.496], [6.846, 7.747, 10.494]]}, "notes_on_the_results": {"known_limit": "Where our DFT code holds a lanthanide's 4f shell in the core, it uses pslibrary's PAW files with an added f projector. That projector was set by agreement with VASP, so a repeat in VASP isn't wholly independent. "}, "run_times": ["melt and quench of 2 cells with the learned potential PET-MAD, 64 runs (154 atoms): 2,827 to 5,290 s each on 4 vCPUs (AMD EPYC).", "r²SCAN relaxation in our DFT code, 128 runs (154 atoms): 116 to 854 s each on 16 vCPUs (AMD EPYC, Intel Xeon).", "HSE06 single point in our DFT code, 4 runs (154 atoms): 492 to 603 s each on 16 vCPUs (AMD EPYC)."]}